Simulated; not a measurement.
{"formula": "La3Co4Sn13", "space_group": "Pm-3n", "property": "Mössbauer parameters", "of": {"nucleus": "119Sn"}, "method": {"name": "r²SCAN", "program": "dft", "known_error": "In our tests its isomer shifts missed 27 measured ones by 0.12 mm/s on average, and its splittings were typically a quarter off, and too large for tin(II)."}, "notes": ["The parameters are for atoms at rest. Velocities are for the γ ray of 23.87 keV. The splitting has the sign of eQVzz, for the excited level's tabulated quadrupole moment Q of −132 mb (Stone, IAEA, INDC(NDS)-0833, 2021). A site's number counts its element's sites in the structure's order.", "The isomer shift is against CaSnO₃ or SnO₂, from the density at the nucleus by a straight line that is fitted to the measured shifts of 27 sites. How well it ranks similar crystals hasn't been tested.", "Spin–orbit coupling is left out, which can move the gradients at and beside Sn. In our tests it moved some heavy elements' by next to nothing, and Bi's in Bi₂Se₃ by over half.", "The remaining notes are on the crystal's structure and ground state.", "r²SCAN puts the magnetic metals Cr, Fe and Co too low in energy beside many of their compounds, so one that has been made can seem unstable, most of all where that element is among its competing phases. r²SCAN puts grey tin, the reference for Sn, about 0.1 eV per atom too far below white tin, the metal (against the real difference in Mehl et al., arXiv:2010.07168). So a metal's formation energy can be about 0.1 eV too high for each Sn atom, as our fit to measured intermetallics also finds, with a wide scatter. That changes its energy above the hull only where elemental Sn is a competing phase."], "values": {"sites": {"Sn1": {"isomer_shift_mm_per_s": 2.59, "quadrupole_splitting_mm_per_s": 0}, "Sn2": {"isomer_shift_mm_per_s": 2.15, "quadrupole_splitting_mm_per_s": -1.87, "Vzz_1e21_V_per_m2": 21.8, "asymmetry": 0.49, "Vzz_axis": "at 89° to its shortest bond (to Co)"}}, "mean_isomer_shift_mm_per_s": 2.19}, "structure": {"cell": {"a": 9.64}, "sites": [["La", "6c", 0.25, 0, 0.5], ["Co", "8e", 0.25, 0.25, 0.25], ["Sn", "2a", 0, 0, 0], ["Sn", "24k", 0, 0.1578, 0.301]], "relaxed_in": "r²SCAN", "starting_structure": "a measured one from the Crystallography Open Database"}, "ground_state": {"method": "r²SCAN", "program": "dft", "energy_above_hull_meV_per_atom": 25, "magnetic_order": "none"}, "notes_on_the_results": {"notes": ["By Löwdin's projections, Sn1's valence shell holds 1.60 s and 2.45 p electrons; Sn2's valence shell holds 1.47 s and 2.62 p electrons, of which the p orbital along the axis of Vzz holds 0.73 electrons, and the two across it 0.95 each on average. These counts move charge from anions to cations, so they compare only between sites with like neighbours, and to about 0.03 electron. In our tests such counts followed large changes of a gradient, but not always those of about 10%. In a few test crystals an s electron was worth about +3.6 mm/s of shift, and a p electron −0.4."]}, "run_times": {"this_property": ["r²SCAN single point with electric field gradients, 2 runs (40 atoms): 23 s (54 k-points) and 25 s (108 k-points) on 16 vCPUs (AMD EPYC).", "r²SCAN single point (40 atoms, 5×5×5 k-mesh): 51 s on 16 vCPUs (AMD EPYC).", "Together these used 26 vCPU-minutes."]}}